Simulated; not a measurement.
{"property": "capture of carriers at a defect's level", "host": "zinc-blende AlAs", "formula": "AlAs", "space_group": "F-43m", "defect": "an interstitial H", "symbol": "H_i", "level": "(0/-1)", "series": ["Capture at the levels of H_i in zinc-blende AlAs", "Capture at the (0/-1) level of H_i in zinc-blende AlAs, alone and with a neighbouring defect", "Capture at the (0/-1) level of interstitials in zinc-blende AlAs", "Capture at the (0/-1) level of interstitial H, in several hosts"], "method": "Every value is calculated by DFT, and not measured, in our plane-wave PAW DFT code. Each is under its method's name: the screened hybrid HSE06; DD-r²SCAN, which is r²SCAN with a share of 1/ε∞ = 0.121 of unscreened exact exchange; the middle-range hybrid HISS; or plain r²SCAN, whose gap is too narrow. The cell has 216 sites, on r²SCAN's lattice, with a shifted 2×2×2 k-mesh and smooth cutoffs centred on 480 eV (HSE06 and HISS) and 510 eV (DD-r²SCAN and r²SCAN). The defect's runs and the band edges take large frozen cores for As. Each charge's start came from a search of many sites, shapes and spins in r²SCAN and HSE06, on an earlier build. HSE06 relaxed those starts. To find two states that a downhill path joins, one charge's structure is then given the other charge and relaxed. Each method relaxed both states at those spins, and followed each along the line through the minima, with closed shells kept unpolarised. Lower electronic states were searched for at both minima's structures, and not at the other points. The points take a looser SCF tolerance than the default, which moved a test's energy by under 0.2 meV. Where the carrier leaves its orbital on the defect, the difference of the two curves is extended as a straight line. Levels have Kumagai and Oba's correction (Phys. Rev. B 89, 195205), and count from that method's own band edges. The ions beyond the cell are added, as a second vibration that a point charge displaces, to the relaxation energies, Huang–Rhys factors, light, barriers and cross-sections. Cross-sections follow Alkauskas, Yan and Van de Walle (Phys. Rev. B 90, 075202), on each method's anharmonic curves. All take HSE06's electron–phonon coupling with the bands within 26 meV of the edge, uncorrected for the cell's charge, and a point charge's Sommerfeld factor at HSE06's harmonic mean mass. That analysis is by our own code. There is no spin–orbit coupling, dispersion term, vibrational entropy or narrowing of the gap by vibrations.", "lab_check": {"result": "This kind missed most of the marks that were set before it was compared with measurements. Only its levels passed. The figures are HSE06's, mostly for Si, Ge and GaN, and no gate oxide or silicon nitride was checked.", "levels": "Passed in HSE06 and DD-r²SCAN, and missed in the other two. 55 of 57 were found, and missed by 0.13 eV on average (10% of the gap), and by up to 0.67. DD-r²SCAN's missed by 0.13, HISS's by 0.18 and r²SCAN's by 0.28. Differences within a host missed by 0.14 eV, which is 90% of their mean size, though those over 0.2 eV had the right sign in 93% of pairs. The only three in oxides (Ga₂O₃ and ZnO) were all about 0.4 eV too shallow (34 to 71% of their depth). HSE06's gaps of GaN and AlN are 8% too narrow, and the other hybrids' 5 to 16% too wide. Oxides' gaps may be further off.", "relaxation_energies": "Missed. 20 were too large by 0.17 eV on average (53% of the measured mean), as an offset and not a factor, and the other hybrids' were larger still. In GaN about 0.07 eV of that comes from how the measured ones are defined. Changes within a host were good to 28%, and those over 0.1 eV had the right sign in 96% of pairs. Ten phonon energies were 37% too low, largely as they leave out the ions beyond the cell.", "light": "Missed. All 16 energies were too low, by 0.45 eV on average (17%; DD-r²SCAN's missed by 12% and HISS's by 11%) and by up to 1.3 in ZnO, though changes over 0.2 eV within a host all had the right sign. Ten widths in GaN were within 11% on average, but their order was unreliable.", "cross_sections": "Missed badly. 30 of 44 got a value. The 16 that release under three times their relaxation energy were off by a median factor of 10, and by up to 10⁵. The other 14 were off by a median factor of about 6,000, and by up to 10¹⁰ or more, nearly all too low, as were all 7 at attractive centres.", "barriers": "Missed. The cross-sections' own had a value for only 11, which missed by 0.02 eV on average, or as much as their size. Of the 16 classical barriers on the curves, 8 were under 0.1 eV, and the rest were 0.12 to 2.3 eV. So a high barrier or a small cross-section here doesn't show that the real capture is slow."}, "known_error": "A random sample, of 69 levels of 25 defects, was repeated in HSE06 in a cell about twice as large, at one k-point. In gaps over 2 eV the levels moved by 0.3% of the gap on average, the relaxation energies by 1.5% of their mean and the barriers by 5% of theirs. In narrower gaps those were 1.3%, 7% and 27%, the last mostly in a few cases. Cross-sections typically moved under twofold, but at worst by over 10⁵ (in Ge). By the later, fuller set of those repeats, about one in nine distances between the minima, and one in seven Huang–Rhys factors, moved by 10% or more. Searching 26 crossings in all coordinates changed their barriers by about 20% of their mean, and lowered 5 by over 0.1 eV. In a small cell, VASP's HSE06 repeated 172 sums of the two relaxation energies to 0.3% of their mean in the wider gaps, and to 0.5% in the narrower. In one more it ended in another electronic state, and was 55% higher. A barrier that rests on an extended curve is rough. Searching 61 defects again, with three times the random moves, found a lower state at 7 of their 183 stable charges (4%).", "definitions": "Q is the mass-weighted distance along the straight line from the higher charge's minimum (x = 0) to the lower's (x = 1). A charge's relaxation energy is its energy at the other's structure above its own minimum. Its phonon energy is from the cell's curvature along Q about that minimum, and its Huang–Rhys factor counts the phonons in its relaxation. A barrier on the curves is the least classical energy at which the two states meet, with the carrier at its band's edge. Tunnelling or a crossing off the line can make a real activation energy far lower, and a repulsive centre's field adds to it. Marcus's is (released − λ)²/4λ, for the mean relaxation energy λ, where the two are within twofold. A capture is inverted if it releases more than the final charge's relaxation energy. Light's energies are vertical ones, between the level and that band's edge. They're given where they lie in the gap and both charges keep the carrier on the defect, and don't show that it glows. A width is at half height, for a Gaussian. It takes one vibration along the line for all those in the cell, and so is narrower than they would give wherever soft and stiff ones both take part. A cross-section is for direct capture by many phonons alone, into one final structure, and is the coefficient over √(3kT/m), with the density-of-states mass. It leaves out capture through excited or hydrogen-like states, other vibrations, Auger capture and light, so a real one can be far larger. The carrier is taken to be in its band, though many oxides trap holes by themselves. A host's atom between the sites, with an empty site beside it, has sometimes just swung aside by about 1 Å, with its bonds whole. A small v is a vacancy.", "notes_with_values_in_HSE06_unless_they_name_another_method": ["Some of these results are doubtful; see the notes after them."], "band_gap_eV": {"HSE06": 2.08, "DD-r²SCAN": 2.35, "HISS": 2.38, "r²SCAN": 1.81}, "level_above_valence_band_eV": {"HSE06": 0.47, "DD-r²SCAN": 0.6, "HISS": 0.65, "r²SCAN": 0.3}, "distance_between_the_minima_u½Å": {"HSE06": 3.85, "DD-r²SCAN": 3.79, "HISS": 3.88, "r²SCAN": 3.68}, "longest_move_of_an_atom_Å": {"HSE06": 0.47, "DD-r²SCAN": 0.44, "HISS": 0.45, "r²SCAN": 0.43}, "part_of_each_relaxation_energy_from_ions_beyond_the_cell_eV": 0.03, "states": [{"charge": 0, "net_spin_μB": 1, "structure_in_HSE06": "One H lies between the sites, with 2 Al at 2.05 to 2.06 Å and 1 As at 2.19 Å.", "relaxation_is_a_rough_one_from_an_extended_curve_in": "HSE06, DD-r²SCAN, HISS and r²SCAN", "relaxation_energy_eV": {"HSE06": 0.61, "DD-r²SCAN": 0.65, "HISS": 0.75, "r²SCAN": 0.64}, "phonon_energy_meV": {"HSE06": 21, "DD-r²SCAN": 22, "HISS": 23, "r²SCAN": 21}, "Huang_Rhys_factor": {"HSE06": 29.0, "DD-r²SCAN": 29.0, "HISS": 32.0, "r²SCAN": 30.0}}, {"charge": -1, "net_spin_μB": 0, "structure_in_HSE06": "One H lies between the sites, with 2 Al at 1.88 Å.", "relaxation_energy_eV": {"HSE06": 0.92, "DD-r²SCAN": 0.94, "HISS": 1.02, "r²SCAN": 0.85}, "phonon_energy_meV": {"HSE06": 24, "DD-r²SCAN": 24, "HISS": 25, "r²SCAN": 24}, "Huang_Rhys_factor": {"HSE06": 38.0, "DD-r²SCAN": 38.0, "HISS": 41.0, "r²SCAN": 35.0}}], "electron_capture": {"reaction": "H_i(0) + e⁻ → H_i(-1)", "centre": "neutral", "energy_released_eV": {"HSE06": 1.62, "DD-r²SCAN": 1.75, "HISS": 1.73, "r²SCAN": 1.51}, "barrier_rests_on_an_extended_curve_in": "HSE06, DD-r²SCAN, HISS and r²SCAN", "Marcus's_barrier_eV": {"HSE06": 0.24, "DD-r²SCAN": 0.29, "HISS": 0.2, "r²SCAN": 0.19}, "emitted_light_eV": {"HSE06": 0.7, "DD-r²SCAN": 0.81, "HISS": 0.71, "r²SCAN": 0.66}, "its_width_at_0_K_eV": {"HSE06": 0.34, "DD-r²SCAN": 0.34, "HISS": 0.36, "r²SCAN": 0.32}, "direct_multiphonon_cross_section_at_300_K_cm²": {"HSE06": 4.5e-16, "DD-r²SCAN": 1e-16, "HISS": 4e-16, "r²SCAN": 5.4e-16}, "its_range_among_the_hybrids_in_decades": 0.7, "in_HSE06": {"coupling_eV_per_u½Å": 0.075, "coupling_taken_at": "H_i(0)", "Sommerfeld_factor_at_300_K": 1.0, "coefficient_at_300_K_cm³_per_s": 8.9e-09, "cross_section_cm²": {"150 K": 4.4e-17, "450 K": 1.3e-15}, "its_activation_energy_near_300_K_eV": 0.08}}, "hole_capture": {"reaction": "H_i(-1) + h⁺ → H_i(0)", "centre": "attractive", "energy_released_eV": {"HSE06": 0.47, "DD-r²SCAN": 0.6, "HISS": 0.65, "r²SCAN": 0.3}, "barrier_rests_on_an_extended_curve_in": "HSE06, DD-r²SCAN, HISS and r²SCAN", "barrier_on_the_curves_eV": {"HSE06": 0.01, "DD-r²SCAN": 0.0, "HISS": 0.0, "r²SCAN": 0.05}, "Marcus's_barrier_eV": {"HSE06": 0.03, "DD-r²SCAN": 0.01, "HISS": 0.02, "r²SCAN": 0.07}, "absorbed_light_that_frees_the_carrier_eV": {"HSE06": 1.38, "DD-r²SCAN": 1.54, "HISS": 1.67, "r²SCAN": 1.15}, "doubts_on_the_cross_section": "The coupling along the line is very weak, as it is where symmetry forbids it, so other vibrations, or a band just past the edge, may carry the capture. An attractive centre often captures much faster through its hydrogen-like states.", "direct_multiphonon_cross_section_at_300_K_cm²": {"HSE06": 1.6e-17, "DD-r²SCAN": 2.5e-17, "HISS": 2e-17, "r²SCAN": 2.1e-18}, "its_range_among_the_hybrids_in_decades": 0.2, "in_HSE06": {"coupling_eV_per_u½Å": 0.0001, "coupling_taken_at": "H_i(0)", "Sommerfeld_factor_at_300_K": 8.0, "coefficient_at_300_K_cm³_per_s": 1.9e-10, "cross_section_cm²": {"150 K": 3.1e-17, "450 K": 9.9e-18}, "its_activation_energy_near_300_K_eV": -0.03}}, "agreement_between_methods": {"the_level_lies": {"in the gap's lower half": "HSE06, DD-r²SCAN, HISS and r²SCAN"}, "the_lower_barrier_on_the_curves_is": {"the hole's": "HSE06, DD-r²SCAN, HISS and r²SCAN"}, "the_electron's_capture_is": {"inverted": "HSE06, DD-r²SCAN, HISS and r²SCAN"}, "the_hole's_capture_is": {"not inverted": "HSE06, DD-r²SCAN, HISS and r²SCAN"}, "range_of_λ_among_the_hybrids_as_percent_of_its_mean": 15}, "atoms_in_HSE06": {"orbital_that_takes_the_carrier": "By Löwdin's projections at x = 0.5 and one k-point, which can make like atoms differ, it has 30% on H1 (mostly s) and 18% on As1 (mostly p), and 4% on the half of the atoms that is furthest from the defect.", "bonds_and_near_distances_that_change_most_Å_from_0_to_-1": ["H1–As1 2.19 → 2.78", "Al2–As7 2.491 → 2.685", "As6–Al1 2.492 → 2.686", "Al2–H1 2.061 → 1.883", "Al1–H1 2.047 → 1.882", "As1–Al1 2.493 → 2.438", "Al5–As1 2.472 → 2.417"], "columns": "atom | place at x = 0, in Å from the defect's middle | move to x = 1, in Å | moments at x = 0 and 1, in μB | Bader charges likewise", "nearest_atoms": ["H1 | 0.00 0.00 0.00 | 0.01 -0.47 0.00 | 0.27 0.00 | -0.37 -0.80", "Al1 | -1.38 0.64 -1.38 | 0.23 -0.15 0.23 | 0.06 0.00 | 2.08 2.11", "Al2 | 1.39 0.64 1.39 | -0.23 -0.15 -0.23 | 0.05 0.00 | 2.08 2.11", "As1 | 0.01 2.19 0.01 | 0.00 0.12 0.00 | 0.21 0.00 | -1.82 -2.07", "Al3 | 1.42 -2.14 -1.41 | 0.00 0.01 0.00 | 0.01 0.00 | 2.08 2.08", "Al4 | -1.41 -2.14 1.42 | 0.00 0.01 0.00 | 0.01 0.00 | 2.08 2.08", "As2 | 0.01 -0.74 -2.86 | 0.03 -0.01 -0.03 | 0.02 0.00 | -2.06 -2.07", "As3 | -2.86 -0.74 0.01 | -0.03 -0.01 0.03 | 0.02 0.00 | -2.06 -2.07", "As4 | 2.87 -0.74 0.00 | 0.03 -0.02 -0.03 | 0.02 0.00 | -2.06 -2.07", "As5 | 0.00 -0.74 2.87 | -0.03 -0.02 0.03 | 0.02 0.00 | -2.06 -2.07", "Al5 | -1.45 3.56 1.46 | 0.01 0.04 -0.01 | 0.04 0.00 | 2.06 2.08", "As6 | -2.81 2.08 -2.81 | 0.09 -0.09 0.09 | 0.02 0.00 | -2.06 -2.02", "As7 | 2.82 2.08 2.82 | -0.09 -0.10 -0.09 | 0.02 0.00 | -2.06 -2.02"]}, "curves_in_HSE06": {"columns": "x | Q in u½Å | the cell's energy in eV above its own minimum, of H_i(0) | of H_i(-1). Brackets mark a point that the curve leaves out, as one charge's electrons are changing their state there or before it, and a dash one that wasn't obtained.", "points": ["-1.61 | -6.19 | 2.907 | –", "-1.34 | -5.18 | 1.566 | –", "-0.86 | -3.32 | 0.590 | (2.458)", "-0.45 | -1.73 | 0.162 | (1.719)", "0.00 | 0.00 | 0.000 | 0.889", "0.25 | 0.96 | 0.045 | 0.513", "0.50 | 1.93 | 0.166 | 0.233", "0.75 | 2.89 | 0.338 | 0.059", "1.00 | 3.85 | (0.379) | 0.000", "1.39 | 5.34 | (0.509) | 0.153", "1.75 | 6.76 | (0.956) | 0.627", "2.10 | 8.09 | (1.740) | 1.441", "2.42 | 9.34 | (2.929) | 2.662"]}, "host_crystal": {"primitive_cell_Å": ["2.8394 -2.8394 0.0000", "-2.8394 0.0000 -2.8393", "2.8394 2.8394 0.0000"], "supercell_matrix": [[-3, -6, -3], [-3, 0, 3], [-3, 0, -3]], "nearest_image_Å": 17, "means_over_directions_in_r²SCAN": {"optical_permittivity": 8.26, "static_permittivity": 10.3, "mean_longitudinal_optical_phonon_meV": 49}, "masses_of_one_band_and_valley_in_HSE06": {"electron": {"density_of_states": 0.35, "harmonic_mean": 0.31}, "hole": {"density_of_states": 0.94, "harmonic_mean": 0.25}}}, "notes_on_the_results": {"notes_with_values_in_HSE06_unless_they_name_another_method": ["H_i(0) is never the lowest charge (a negative U), by at least 0.57 eV: +1 and -1 are equal at 1.03 eV from the valence band's edge.", "When the lowest H_i(-1) was given a hole, it relaxed to a state 0.25 eV above the lowest H_i(0)."]}, "run_times": ["HSE06 relaxation and search for lower electronic states in our DFT code, 4 runs (217 atoms): 47 to 99 s each on one H100.", "HSE06 in our DFT code: both charges' relaxations, the points of both curves, and the searches for lower electronic states (217 atoms): 604 s on one H100.", "HSE06 relaxation of the perfect supercell, and band edges in the primitive cell, in our DFT code (216 atoms): 29 s on one H100.", "HSE06 electron–phonon couplings with the band edges in our DFT code (217 atoms): 404 s on one H100.", "DD-r²SCAN in our DFT code: both charges' relaxations, the points of both curves, and the searches for lower electronic states (217 atoms): 1,089 s on one H100.", "DD-r²SCAN relaxation of the perfect supercell, and band edges in the primitive cell, in our DFT code (216 atoms): 23 s on one H200.", "HISS in our DFT code: both charges' relaxations, the points of both curves, and the searches for lower electronic states (217 atoms): 636 s on one H100.", "HISS relaxation of the perfect supercell, and band edges in the primitive cell, in our DFT code (216 atoms): 30 s on one H100.", "r²SCAN in our DFT code: both charges' relaxations, the points of both curves, and the searches for lower electronic states (217 atoms): 5,457 s on 32 vCPUs (AMD EPYC 9755).", "r²SCAN relaxation of the perfect supercell, and band edges in the primitive cell, in our DFT code (216 atoms): 119 s on 32 vCPUs (AMD EPYC)."]}